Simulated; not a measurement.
{"formula": "La4Fe3In16", "space_group": "P4/mmm", "property": "relaxed structure and formation energy", "method": {"name": "r²SCAN", "program": "dft", "known_error": "On magnetic metals in our tests, it missed measured formation enthalpies by 0.08 eV per atom and volumes by 2% on average. Its competing phases and elements may have used any of our builds. Put on one zero, their energies agreed within 0.13 meV per atom in nine of ten, but about one magnetic run in fifty ended in another state."}, "notes": ["A learned potential took the relaxation's first steps, and DFT finished it. No distortion of lower symmetry was looked for, except any that an order of spins or orbitals brings, so the crystal may be unstable against one.", "The hull is built from a list of measured and predicted phases of these elements, in the same method. Most of those were relaxed by a learned potential and then loosely by DFT, which in a few left the potential's cell as it was.", "In our tests the cohesive energies of 22 transition metals missed by 0.4 eV per atom on average, and a compound carries its elements' errors in proportion.", "The states at the Fermi level are averaged over about 0.1 eV.", "A label such as Fe1 counts that element's sites, in the structure's order.", "The formation energy is relative to double hcp La, ferromagnetic bcc Fe and tetragonal In.", "Our list of phases has no other structure of this formula, so none was compared.", "r²SCAN puts the magnetic metals Cr, Fe and Co too low in energy beside many of their compounds, so one that has been made can seem unstable, most of all where that element is among its competing phases. In our tests, the formation energies of CoSb, Co₂P, Zr₂Co, HfCo₂, FeGe, FeSi and Cr₃Si lay about 0.1 to 0.2 eV per atom above measured ones, but those of Pt's alloys with Cr or Fe (CrPt₃, FePt, FePt₃ and Fe₃Pt) lay about as far below.", "r²SCAN can give a metal moments that are too large, or that the real one lacks, and can choose the wrong order."], "caution": "Some of these results are doubtful; see the notes after them.", "structure": {"cell": {"a": 6.745, "c": 12.462}, "sites": [["La", "4i", 0, 0.5, 0.1927], ["Fe", "1a", 0, 0, 0], ["Fe", "2e", 0, 0.5, 0.5], ["In", "2g", 0, 0, 0.2161], ["In", "2h", 0.5, 0.5, 0.1967], ["In", "4j", 0.2767, 0.2767, 0], ["In", "8r", 0.2508, 0.2508, 0.3826]], "relaxed_in": "r²SCAN", "before_relaxation": {"source": "a guess, made by putting other elements into a known structure and scaling its cell", "space_group": "P4/mmm", "cell": {"a": 6.736, "c": 12.411}, "sites": [["La", "4i", 0, 0.5, 0.1954], ["Fe", "1a", 0, 0, 0], ["Fe", "2e", 0, 0.5, 0.5], ["In", "2g", 0, 0, 0.2143], ["In", "2h", 0.5, 0.5, 0.1965], ["In", "4j", 0.273, 0.273, 0], ["In", "8r", 0.2527, 0.2527, 0.3828]]}}, "values": {"formation_energy_eV_per_atom": -0.366, "energy_above_hull_meV_per_atom": 55, "cohesive_energy_eV_per_atom": 3.33, "band_gap_eV": 0.0, "states_at_fermi_level_per_eV_per_atom": 0.41, "unenhanced_sommerfeld_coefficient_mJ_per_K2_per_mol_of_atoms": 0.97, "density_g_per_cm3": 7.5, "volume_Å3_per_atom": 24.65, "magnetic_order": "antiferromagnetic", "kind_of_order_is_decided_in_this_method": true, "net_moment_μB_per_formula_unit": 0.0, "dimensions_of_bonding": 3, "is_polar": false, "nearest_neighbours_Å": {"Fe–In": 2.64, "In–In": 2.93, "La–In": 3.36}, "neighbours": {"La": "12 In (4 at 3.36, 2 at 3.37 and 6 at 3.39 Å)", "Fe1": "6 In (4 at 2.64 and 2 at 2.69 Å) [octahedron]", "Fe2": "8 In at 2.80 Å [cube]", "In1 and In3": "1 Fe at 2.64 to 2.69 Å, 4 In at 3.01 to 3.25 Å and 4 La at 3.39 Å", "In2": "8 In (4 at 3.25 and 4 at 3.32 Å) and 4 La at 3.37 Å [cuboctahedron]", "In4": "2 Fe at 2.80 Å, 7 In at 2.93 to 3.38 Å and 2 La at 3.36 Å"}, "shortest_distances_of_other_pairs_Å": {"La–Fe": 3.83}, "lowest_mixture_of_other_formulas": [{"formula": "LaIn3", "space_group": "P6_3/mmc", "share_of_atoms": 0.464, "formation_energy_eV_per_atom": -0.598, "structure_is_by_analogy": true}, {"formula": "LaIn6", "space_group": "P4/nbm", "share_of_atoms": 0.406, "formation_energy_eV_per_atom": -0.353, "structure_is_by_analogy": true}, {"formula": "Fe", "share_of_atoms": 0.13}], "energy_above_that_mixture_meV_per_atom": 55}, "notes_on_the_results": {"notes": ["In its magnetic order, a distortion shifts atoms by up to 0.01 Å, which is averaged out in the structure that is given."]}, "run_times": {"relaxation_and_ground_state": ["The learned potential PET-OMat, first guess at the structure, which DFT may not use (23 atoms): 7 s on 4 vCPUs (AMD EPYC).", "r²SCAN single point, 2 runs (23 atoms): 28 s (64 k-points, light settings) and 44 s (16 k-points, spin-polarised) on 4 vCPUs (Intel Xeon).", "r²SCAN single point, 9 runs (spin-polarised): from 11 s (23 atoms, 64 k-points, light settings) to 2.3 min (46 atoms, 98 k-points) on 16 vCPUs, summing to 7.2 min.", "r²SCAN relaxation, 2 runs (spin-polarised, 4 steps): 42 s (23 atoms, 64 k-points) and 1.7 min (46 atoms, 32 k-points) on 16 vCPUs (Intel Xeon).", "r²SCAN single point with band energies (46 atoms, 98 k-points, bands at 42 k-points, spin-polarised): 2.0 min on 16 vCPUs (AMD EPYC).", "Together these used 3.2 vCPU-hours."]}}